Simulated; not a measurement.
{"case": "P in place of Ge at the interface of GeO₂ on Ge(111)", "method": "The results below are calculated by density functional theory, and not measured. Each follows the name of its functional. The learned potential PET-MAD relaxed 279 starting structures. From its lowest and displacements of the best, r²SCAN in our DFT code (PAW, 500 eV, Gaussian smearing of 0.1 eV) relaxed 23 to 0.02 eV/Å on a shifted 3×3 k-mesh, and gave the listed sites' values on 6×6. The slab has a dipole correction. Its two ends are held, at the distance that PET-MAD's relaxation or else the clean cell gave, unless r²SCAN's stress across it was over 0.3 GPa and so reset that. HSE06, also in our DFT code, ran on the whole cell at r²SCAN's structures. Its value is its difference from r²SCAN on 3×3, added to r²SCAN's. Taking that on 2×2 instead moves the energies and shifts that are given by up to 0.08 eV. A site has spin only where a moment is given. Nothing has spin–orbit coupling.", "check_against_measurements": "This method failed its check against measurements: at Si/SiO₂, r²SCAN missed six segregation energies from silicon's interior by 0.46 eV (root mean square), binding all five donors and acceptors 0.4 to 0.5 eV too weakly, and HSE06 did no better. Four energies that involve the oxide's interior put the dopant 2.5 to 4.6 eV too high there, and five potential steps missed measured changes in the band offset, mostly at unknown densities of dopant, by 1.06 eV, against 0.64 eV for guessing no change. No measurement tested the offsets themselves, which site is lowest, or any interface but SiO₂ on Si and on SiC.", "numerical_checks": "In 13 cases at insulators, r²SCAN single points in VASP came within 0.06 eV of our DFT code's for one segregation energy each and any shift, and a finer k-mesh moved those by up to 0.03 eV. A longer search found one lower site for that energy, of N by 0.18 eV, and a form of Se in Si that only a dense sheet can take.", "limits": "This is one ordered interface at 0 K, with one dopant atom in each cell. It has no steps, dislocations, vacancies, clusters or second phases, which can dominate a real sample, and nothing tests whether so much of the dopant would dissolve.", "interface": "Calculated figures here are r²SCAN's, unless another method is named. The slab has 31 Å of Ge(111), at r²SCAN's lattice constant (a = 5.676 Å), under 16 Å of GeO₂. The oxide is one small network of GeO₄ tetrahedra, of about 3.8 g/cm³ on average, which stands in for the glass but repeats with the cell. The middle of its widest cage is about 2.7 Å from the nearest atom. No bond dangles, and hydrogen closes both outer faces. The cell has four Ge atoms that bond both to O and to the semiconductor, with which they are counted. They lie in one plane, and each has one O neighbour. It is from 96 networks that were annealed by switching bonds under a model of springs. Of the denser ones, the learned potential PET-MAD picked and annealed four of low energy, and r²SCAN's energies chose among those. A real interface has many local structures, and this is only one. It was relaxed in r²SCAN with its top free, and its outer atoms at both ends are held from then on. Two dozen coolings of 3 ps with PET-MAD, which began at 700 to 1900 K, all returned to it.", "definitions": "The segregation energy is that of the cell with P on the lowest site found at the interface, less that with it on the lowest found in one side's interior, both in place of Ge. It is negative where the dopant prefers the interface, which reaches from about 4.4 Å under the boundary to 4.0 Å over it. The boundary is the height at which Ge, below, meets GeO₂. The energies in sites count from that lowest site at the interface. Every cell is neutral and has one dopant, so in an interior too the dopants form a sheet. Its carriers can pass to the other side, 1 to 2 nm away, so that reference isn't a bulk crystal's at a set Fermi level. The shift, or potential step, is the rise that the dopant gives to the bands of GeO₂ against those of Ge, from the electrostatic potential at each side's deep atoms. P was also tried in place of O or as an interstitial, with DFT only where the potential put that near the lowest. Sites that replace different atoms are compared at the chemical potentials that the crystals Ge and GeO₂ set, which is the oxygen-poor limit, with silica or germania in the quartz form.", "warnings": ["There is no value at a lower density, so how far the results are from a lone dopant's is untested."], "dopant_density_in_1e14_per_cm2": 1.79, "segregation_energy_eV": {"from the interior of Ge": {"r2SCAN": -1.25, "HSE06": -1.23}, "from the interior of GeO₂": {"r2SCAN": null, "HSE06": null}}, "potential_step_eV": {"r2SCAN": null, "HSE06": null}, "lowest_site_at_the_interface": {"relaxed_in": "r2SCAN", "place": "the interface", "sort": "in place of Ge", "height_over_the_boundary_A": 2.4, "neighbours": "4 O at 1.52 to 1.55 Å", "replaces_atom": 89}, "partition_energy_eV": {"inside GeO₂ less inside Ge": {"r2SCAN": null, "HSE06": null}}, "sites": [{"relaxed_in": "r2SCAN", "place": "the interior of Ge", "sort": "in place of Ge", "height_over_the_boundary_A": -14.0, "neighbours": "4 Ge at 2.41 to 2.45 Å", "replaces_atom": 36, "counts_as_the_interface": false, "energy_eV": {"r2SCAN": 1.25, "HSE06": 1.23}}, {"relaxed_in": "r2SCAN", "place": "the sixth atomic layer of Ge", "sort": "in place of Ge", "height_over_the_boundary_A": -8.2, "neighbours": "4 Ge at 2.40 to 2.44 Å", "replaces_atom": 24, "counts_as_the_interface": false, "energy_eV": {"r2SCAN": 1.25}, "raises_the_upper_ends_levels_against_the_lowers_by_eV": {"r2SCAN": -0.2}}, {"relaxed_in": "r2SCAN", "place": "the third atomic layer of Ge", "sort": "in place of Ge", "height_over_the_boundary_A": -4.3, "neighbours": "4 Ge at 2.33 to 2.44 Å", "replaces_atom": 10, "counts_as_the_interface": true, "energy_eV": {"r2SCAN": 1.12}, "potential_step_eV": {"r2SCAN": -0.42}}, {"relaxed_in": "r2SCAN", "place": "the first atomic layer of Ge", "sort": "in place of Ge", "height_over_the_boundary_A": -0.9, "neighbours": "1 O at 1.60 Å and 3 Ge at 2.39 to 2.42 Å", "replaces_atom": 4, "counts_as_the_interface": true, "energy_eV": {"r2SCAN": 1.26}, "potential_step_eV": {"r2SCAN": -0.85}}, {"relaxed_in": "r2SCAN", "place": "the interface", "sort": "in place of Ge", "height_over_the_boundary_A": 1.9, "neighbours": "4 O at 1.53 to 1.57 Å", "replaces_atom": 87, "counts_as_the_interface": true, "energy_eV": {"r2SCAN": 0.01, "HSE06": -0.02}, "potential_step_eV": {"r2SCAN": -0.9, "HSE06": -1.17}}, {"relaxed_in": "r2SCAN", "place": "the interface", "sort": "in place of Ge", "height_over_the_boundary_A": 2.3, "neighbours": "4 O at 1.52 to 1.55 Å", "replaces_atom": 96, "counts_as_the_interface": true, "energy_eV": {"r2SCAN": 0.04}, "potential_step_eV": {"r2SCAN": null}}, {"relaxed_in": "r2SCAN", "place": "the interface", "sort": "in place of Ge", "height_over_the_boundary_A": 2.4, "neighbours": "4 O at 1.52 to 1.55 Å", "replaces_atom": 89, "counts_as_the_interface": true, "energy_eV": {"r2SCAN": 0.0, "HSE06": 0.0}, "potential_step_eV": {"r2SCAN": null, "HSE06": null}}, {"relaxed_in": "r2SCAN", "place": "the interior of GeO₂", "sort": "in place of Ge", "height_over_the_boundary_A": 6.8, "neighbours": "4 O at 1.54 to 1.55 Å", "replaces_atom": 91, "counts_as_the_interface": false, "energy_eV": {"r2SCAN": 0.33}, "raises_the_upper_ends_levels_against_the_lowers_by_eV": {"r2SCAN": -1.09}}, {"relaxed_in": "r2SCAN", "place": "the interior of GeO₂", "sort": "in place of Ge", "height_over_the_boundary_A": 7.3, "neighbours": "4 O at 1.54 to 1.55 Å", "replaces_atom": 85, "counts_as_the_interface": false, "energy_eV": {"r2SCAN": 0.35}, "raises_the_upper_ends_levels_against_the_lowers_by_eV": {"r2SCAN": -1.28}}], "change_in_an_electrons_potential_energy": {"about": "In r²SCAN, with the dopant on that lowest site: the median over the other atoms in slices of 4 Å, against the deep atoms of Ge.", "height_over_the_boundary_A": [-31, -26, -22, -18, -14, -10, -6, -2, 2, 6, 10, 14], "eV": [0.01, 0.01, 0.0, -0.02, -0.05, -0.12, -0.32, -0.65, -1.43, -1.07, -0.94, -0.93]}, "why_null": ["For r²SCAN's segregation energy from GeO₂, HSE06's segregation energy from GeO₂, r²SCAN's partition energy and HSE06's partition energy: inside GeO₂ the dopant trades charge with Ge, so that its energy there is largely that of charging the slab, and depends on its depth.", "For r²SCAN's shift, HSE06's shift and a shift in sites: the doped cell has a partly filled band or bent bands, so that the shift depends on where it's read."], "structures": {"about": "Cartesian positions in Å, both relaxed in r²SCAN. The doped one has the lowest site at the interface, and began from PET-MAD's relaxed structure. Atoms count from 1.", "cell": [[8.0271, 0.0, 0.0], [-4.0135, 6.9517, 0.0], [0.0, 0.0, 63.1254]], "boundary_z": 39.14, "held_atoms": [73, 74, 75, 76, 77, 78, 79, 80, 81, 82, 83, 84, 92, 93, 99, 102, 104, 105, 106, 107, 124, 128, 132, 133, 143], "clean": ["Ge 3.989 6.809 38.329", "Ge 2.090 3.578 38.318", "Ge -1.984 3.490 38.192", "Ge 0.018 6.885 38.303", "Ge 0.041 4.616 37.440", "Ge 4.060 4.595 37.314", "Ge 6.041 1.121 37.573", "Ge 1.992 1.168 37.739", "Ge 0.032 4.603 35.006", "Ge 4.028 4.623 34.913", "Ge 6.031 1.146 35.096", "Ge 2.008 1.149 35.202", "Ge 4.006 2.269 34.249", "Ge 2.009 5.803 34.192", "Ge -1.971 5.813 34.237", "Ge 0.023 2.275 34.252", "Ge 4.017 2.280 31.787", "Ge 2.015 5.793 31.746", "Ge -1.982 5.802 31.778", "Ge 0.021 2.286 31.792", "Ge 4.031 6.937 30.941", "Ge 2.018 3.460 30.967", "Ge 6.032 3.462 30.998", "Ge 0.011 6.940 30.919", "Ge 4.028 6.940 28.489", "Ge 2.018 3.461 28.506", "Ge 6.032 3.463 28.527", "Ge 0.010 6.941 28.473", "Ge 0.008 4.617 27.683", "Ge 4.026 4.619 27.686", "Ge 6.033 1.154 27.678", "Ge 2.015 1.152 27.667", "Ge 0.008 4.620 25.224", "Ge 4.025 4.621 25.227", "Ge 6.031 1.153 25.221", "Ge 2.015 1.151 25.213", "Ge 4.022 2.309 24.398", "Ge 2.015 5.784 24.410", "Ge -1.999 5.783 24.403", "Ge 0.007 2.309 24.393", "Ge 4.021 2.310 21.941", "Ge 2.014 5.785 21.949", "Ge -2.000 5.784 21.945", "Ge 0.006 2.310 21.938", "Ge 4.019 6.944 21.124", "Ge 2.013 3.470 21.123", "Ge 6.025 3.470 21.120", "Ge 0.006 6.944 21.125", "Ge 4.018 6.945 18.666", "Ge 2.012 3.471 18.665", "Ge 6.024 3.471 18.663", "Ge 0.005 6.946 18.667", "Ge 0.003 4.630 17.845", "Ge 4.016 4.630 17.844", "Ge 6.023 1.154 17.846", "Ge 2.010 1.154 17.847", "Ge 0.002 4.631 15.387", "Ge 4.016 4.631 15.387", "Ge 6.023 1.155 15.388", "Ge 2.009 1.155 15.389", "Ge 4.014 2.315 14.568", "Ge 2.008 5.791 14.567", "Ge -2.006 5.791 14.568", "Ge 0.001 2.315 14.569", "Ge 4.014 2.316 12.113", "Ge 2.007 5.792 12.112", "Ge -2.006 5.792 12.112", "Ge 0.001 2.316 12.113", "Ge 4.013 6.951 11.293", "Ge 2.006 3.475 11.294", "Ge 6.019 3.475 11.294", "Ge -0.001 6.951 11.293", "Ge 0.000 0.000 8.849", "Ge 2.007 3.476 8.849", "Ge -2.007 3.476 8.849", "Ge 4.014 0.000 8.849", "Ge 0.000 4.634 8.030", "Ge 4.014 4.634 8.030", "Ge 6.020 1.159 8.030", "Ge 2.007 1.159 8.030", "H 0.000 4.634 6.500", "H 4.014 4.634 6.500", "H 6.020 1.159 6.500", "H 2.007 1.159 6.500", "Ge 0.819 3.302 46.468", "Ge -0.225 0.699 51.177", "Ge 3.051 5.190 41.016", "Ge -2.740 5.657 49.113", "Ge 4.597 0.037 41.580", "Ge 4.655 5.844 46.004", "Ge 6.588 1.130 46.035", "Ge 0.219 2.417 53.758", "Ge 4.401 0.467 53.675", "Ge -0.199 2.610 43.571", "Ge 4.804 0.838 50.462", "Ge 5.526 3.372 41.502", "Ge 3.877 2.659 45.828", "Ge 3.012 3.385 50.022", "Ge 3.092 3.035 55.090", "Ge 2.286 0.831 43.646", "Ge 3.731 4.866 52.711", "Ge -1.474 4.986 54.065", "Ge 0.360 4.909 49.068", "H 1.716 6.843 54.083", "H 3.394 3.187 56.564", "H -2.091 4.352 55.297", "H -0.978 1.735 54.388", "O 2.319 3.895 40.071", "O -2.572 5.091 52.698", "O 0.729 1.682 52.252", "O 3.884 4.625 49.150", "O 1.149 6.408 49.457", "O -0.789 6.742 42.628", "O 0.906 0.185 49.966", "O 1.033 1.671 42.746", "O 4.045 0.384 51.962", "O 5.051 1.705 41.415", "O 0.356 4.739 47.329", "O -0.219 1.980 46.969", "O 1.894 5.946 42.100", "O -1.057 3.610 42.450", "O 4.984 1.532 46.607", "O 1.298 3.554 49.700", "O 4.349 2.134 54.256", "O 3.399 2.016 44.284", "O 6.382 1.605 50.666", "O 2.485 2.900 46.859", "O 1.523 2.299 54.918", "O 4.719 4.168 45.519", "O -2.551 6.874 44.873", "O 3.276 3.492 51.751", "O 3.129 4.636 54.335", "O -0.948 6.601 54.472", "O 4.247 4.433 42.058", "O -2.077 3.918 39.911", "O 6.633 1.586 44.342", "O -1.274 4.900 49.711", "O 3.750 6.506 40.081", "O 3.683 1.842 49.569", "O 0.090 6.415 40.017", "O 0.609 3.620 44.761", "O 3.026 6.309 52.032", "O -0.063 4.128 53.464", "O 2.983 6.380 46.181", "O -2.445 6.084 47.457"], "doped": ["Ge 3.902 6.823 38.475", "Ge 1.966 3.609 38.455", "Ge -2.133 3.492 38.311", "Ge -0.072 6.958 38.377", "Ge -0.092 4.645 37.619", "Ge 3.930 4.624 37.429", "Ge 5.973 1.140 37.659", "Ge 1.869 1.211 37.856", "Ge -0.077 4.636 35.159", "Ge 3.925 4.647 35.023", "Ge 5.952 1.164 35.183", "Ge 1.934 1.165 35.314", "Ge 3.919 2.295 34.358", "Ge 1.901 5.819 34.307", "Ge -2.073 5.834 34.350", "Ge -0.054 2.309 34.380", "Ge 3.949 2.296 31.889", "Ge 1.934 5.803 31.852", "Ge -2.055 5.812 31.883", "Ge -0.048 2.309 31.907", "Ge 3.955 6.955 31.058", "Ge 1.948 3.473 31.066", "Ge 5.962 3.477 31.095", "Ge -0.066 6.956 31.020", "Ge 3.972 6.948 28.596", "Ge 1.965 3.469 28.601", "Ge 5.983 3.468 28.621", "Ge -0.045 6.948 28.570", "Ge -0.045 4.626 27.775", "Ge 3.974 4.628 27.786", "Ge 5.979 1.159 27.773", "Ge 1.958 1.158 27.765", "Ge -0.029 4.622 25.314", "Ge 3.987 4.625 25.322", "Ge 5.994 1.153 25.312", "Ge 1.975 1.152 25.306", "Ge 3.984 2.311 24.492", "Ge 1.978 5.785 24.497", "Ge -2.037 5.785 24.493", "Ge -0.031 2.311 24.483", "Ge 3.993 2.310 22.031", "Ge 1.988 5.784 22.034", "Ge -2.028 5.784 22.032", "Ge -0.021 2.309 22.025", "Ge 3.992 6.944 21.208", "Ge 1.985 3.469 21.207", "Ge 5.998 3.469 21.206", "Ge -0.021 6.944 21.212", "Ge 4.000 6.943 18.748", "Ge 1.994 3.468 18.748", "Ge 6.006 3.469 18.747", "Ge -0.013 6.944 18.751", "Ge -0.014 4.628 17.927", "Ge 3.999 4.628 17.925", "Ge 6.006 1.152 17.928", "Ge 1.993 1.152 17.928", "Ge -0.009 4.629 15.468", "Ge 4.005 4.629 15.467", "Ge 6.011 1.153 15.468", "Ge 1.998 1.153 15.468", "Ge 4.004 2.313 14.646", "Ge 1.997 5.789 14.646", "Ge -2.016 5.789 14.646", "Ge -0.009 2.313 14.647", "Ge 4.009 2.314 12.189", "Ge 2.002 5.790 12.189", "Ge -2.011 5.790 12.189", "Ge -0.005 2.315 12.190", "Ge 4.008 6.950 11.369", "Ge 2.001 3.474 11.369", "Ge 6.015 3.474 11.369", "Ge -0.006 6.950 11.369", "Ge 0.000 0.000 8.924", "Ge 2.007 3.476 8.924", "Ge -2.007 3.476 8.924", "Ge 4.014 0.000 8.924", "Ge 0.000 4.634 8.104", "Ge 4.014 4.634 8.104", "Ge 6.020 1.159 8.104", "Ge 2.007 1.159 8.104", "H 0.000 4.634 6.574", "H 4.014 4.634 6.574", "H 6.020 1.159 6.574", "H 2.007 1.159 6.574", "Ge 0.789 3.217 46.519", "Ge -0.224 0.698 51.174", "Ge 2.927 5.213 41.126", "Ge -2.739 5.657 49.109", "P 4.532 0.107 41.649", "Ge 4.690 5.709 46.009", "Ge 6.571 0.998 46.086", "Ge 0.219 2.417 53.758", "Ge 4.401 0.467 53.675", "Ge -0.256 2.530 43.629", "Ge 4.805 0.829 50.458", "Ge 5.340 3.350 41.690", "Ge 3.864 2.521 45.938", "Ge 3.019 3.382 50.021", "Ge 3.092 3.035 55.090", "Ge 2.257 0.759 43.697", "Ge 3.734 4.865 52.711", "Ge -1.474 4.986 54.065", "Ge 0.352 4.892 49.088", "H 1.716 6.843 54.083", "H 3.394 3.187 56.564", "H -2.091 4.352 55.297", "H -0.978 1.735 54.388", "O 2.088 3.973 40.240", "O -2.570 5.099 52.699", "O 0.730 1.677 52.254", "O 3.885 4.617 49.129", "O 1.144 6.400 49.445", "O -0.702 6.802 42.565", "O 0.899 0.189 49.952", "O 0.989 1.581 42.802", "O 4.049 0.377 51.960", "O 4.959 1.581 41.754", "O 0.328 4.671 47.350", "O -0.238 1.875 46.998", "O 1.664 6.119 42.112", "O -1.171 3.534 42.530", "O 4.955 1.343 46.668", "O 1.299 3.547 49.728", "O 4.349 2.134 54.256", "O 3.367 1.911 44.370", "O 6.382 1.600 50.659", "O 2.449 2.791 46.928", "O 1.523 2.299 54.918", "O 4.759 4.000 45.640", "O -2.453 6.520 44.733", "O 3.298 3.487 51.748", "O 3.129 4.636 54.335", "O -0.948 6.601 54.472", "O 4.021 4.382 42.259", "O -2.469 3.821 40.056", "O 6.604 1.477 44.394", "O -1.283 4.896 49.728", "O 3.678 6.527 40.262", "O 3.687 1.837 49.564", "O 0.105 6.696 40.236", "O 0.585 3.532 44.801", "O 3.026 6.303 52.022", "O -0.063 4.128 53.464", "O 3.015 6.253 46.151", "O -2.429 6.084 47.448"]}, "run_times": ["r²SCAN relaxation in our DFT code, 10 runs (145 atoms): 293 to 618 s each on 16 vCPUs (AMD EPYC).", "search of the dopant's sites with the learned potential PET-MAD (145 atoms): 464 s on 16 vCPUs (Intel Xeon).", "r²SCAN relaxation in our DFT code, 17 runs (145 atoms): 478 to 1,900 s each on 32 vCPUs (AMD EPYC).", "r²SCAN single point in our DFT code, 10 runs (145 atoms): 308 to 350 s each on 32 vCPUs (AMD EPYC, Intel Xeon).", "r²SCAN single point in our DFT code, 11 runs (145 atoms): 62 to 533 s each on 16 vCPUs (AMD EPYC).", "HSE06 single point in our DFT code, 4 runs (145 atoms): 194 to 363 s each on 60 vCPUs (AMD EPYC, Intel Xeon).", "HSE06 single point in our DFT code, 4 runs (145 atoms): 138 to 190 s each on 32 vCPUs (AMD EPYC, Intel Xeon).", "r²SCAN band edges of a bulk crystal in our DFT code, 2 runs (2 atoms): 4 to 6 s each on 16 vCPUs (AMD EPYC).", "HSE06 band edges of a bulk crystal in our DFT code (2 atoms): 6 s on 16 vCPUs (AMD EPYC)."]}